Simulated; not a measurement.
{"film": "amorphous In–Ga–Zn oxide (In:Ga:Zn = 2:3:1)", "defect": "one added H", "method": "Plane-wave PAW DFT in VASP 6.6.1, with the potentials In_d, Ga_d_GW, Zn, O and H, at 450 eV, in a periodic amorphous cell of about 72 metal atoms, made self-consistent at the one k-point (¼, ¼, ¼). Each run begins with a rough one in PBEsol, which in a charged cell gives a BRMIX warning, as it starts from neutral atoms. Every run is a single point at a structure that r²SCAN relaxed in our DFT code, in a cell that a learned potential had quenched. A defect's structure is a minimum from a search about one site. It needn't be the lowest there, nor its charge the stable one. The cell has one defect for about 100 O, and a uniform background cancels any charge. Its O are matched to the perfect film's by the least movement, which also names any vacant site, and a distance from the defect is from the nearest of that site and its H. r²SCAN and LAK are meta-GGAs, and HSE06 is a screened hybrid. A quadrupole coupling, as NMR sees it, is C_Q = eQV_zz/h, where V_zz is the largest principal value in size of the electric field gradient at the nucleus, with the atoms at rest and no spin. η is that tensor's asymmetry, from 0 to 1, and near 1 the sign of C_Q means little. Q is 2.85783 for ²H, −25.58 for ¹⁷O, 772 for ¹¹⁵In, 107 for ⁷¹Ga and 122 for ⁶⁷Zn, in mb (Pyykkö, Mol. Phys. 116, 1328, 2018), the last good to 8%. The cores are frozen, so their polarisation is left out. The atoms described are any H, any hydroxyl's O, the nearest metal to any H on metal and, where electrons are trapped, the nearby metal or pair of metals whose spheres gain most s electrons in r²SCAN. Beside an H, those must also match the metals that hold the electrons in our DFT code. If that leaves no O or no metal, the most changed one is added, which is that within 4 Å whose 1s level the defect moves most, up or down. In, Ga and Zn count as bonded to O within 2.65, 2.35 and 2.5 Å, and to H within 2.45, 2.2 and 2.25, and H to O within 1.3.", "film's_making": "The film is modelled by 8 cubic, periodic and stoichiometric cells of 174 atoms, with no surface and no hydrogen of their own. A learned potential cooled each from a melt, at 10 K/ps from 1,900 to 700 K, at no pressure. r²SCAN relaxed the cells to zero pressure, though a cube keeps a shear stress of about 1 GPa, and aged them: it put a vacancy (neutral, and +2) or a proton at each O, or a hydride beside each metal atom, relaxed, undid that and relaxed again, and kept any form that was over 0.04 eV lower with no O–O or metal–metal bond. A wider search can still find lower ones. A sputtered or ALD film isn't made so, and its structure may differ.", "known_errors": "Against PySCF's r²SCAN with all electrons in 11 small molecules, the gradients at In, Ga and Zn were on average 10 to 12% too small with the usual potentials, and 2 to 4% with semicore ones, which free the next s and p shells. With either they were about 4% too small at O, and 3% too large at H. In four cells of amorphous InGaZnO₄, semicore potentials raised In's by 10%, Ga's by 9% and Zn's by 4%. No value here is corrected for that. In five defects' cells with the usual potentials, a cutoff of 600 eV or four k-points moved an element's in r²SCAN by under 1% on average. No larger cell was tried, and no second code has repeated a film.", "lab_check": "Against seven measured couplings of Zn, Ga and O in crystalline oxides and hydroxides, r²SCAN's median miss was 20%, which misses our bar of 15%, LAK's 20% and HSE06's 18%. r²SCAN's were 20 to 26% too small at three Ga, 43% at the one Zn, and up to 17% too large at three O. With semicore potentials, which we tried afterwards, its median miss was 18%. We found none at In or H, or in a film.", "series": "Quadrupole couplings: added H atoms in amorphous In–Ga–Zn oxide (In:Ga:Zn = 2:3:1)", "cell": {"name": "cell 1, site 86", "atoms_with_no_defect": "In24 Ga36 Zn12 O102", "side_Å": 13.03, "film's_density_g/cm³": 5.81}, "charge": "−1", "hydrogen_is": "a hydroxyl", "atoms_within_4_Å_of_the_defect_or_described_below,_by_their_numbers_in_this_cell,_xyz_in_Å": "H 174: 0.00 0.00 0.00; O 99: -0.94 0.05 -0.35; O 157: 1.21 0.33 1.07; Ga 40: -2.20 -0.43 1.11; O 104: 1.95 -0.57 -1.58; Ga 54: -1.64 -0.53 -2.02; In 16: 2.48 1.14 -0.36; In 8: 0.28 1.68 2.41; O 143: -1.56 0.44 2.64; O 172: -1.90 -2.41 0.95; Ga 33: 1.26 0.45 -2.92; O 161: 0.68 -3.17 -0.63; Ga 25: 2.23 -2.27 -1.01; O 169: -0.51 0.02 -3.30; In 23: 2.11 -1.15 2.36; O 170: 1.68 2.05 -2.12; O 86: 0.59 3.24 0.89; Ga 49: -0.23 -3.33 0.99; O 109: 0.58 -2.55 2.38; O 100: -1.86 -2.32 -1.95; O 121: -2.23 2.70 1.08; O 137: 3.12 -2.06 0.62; In 2: -3.53 1.53 -0.29; O 156: -3.22 0.41 -2.13", "about_this_form": ["In r²SCAN this form's highest filled level lies over the conduction edge or within 0.3 eV of it, so in a larger cell the band may take its electrons.", "Its H is bonded as at charge +1, and metals nearby trap the two further electrons. Except in Ga-rich films with no In, such forms nearly always lie over their site's form at +1 in HSE06, even with the Fermi level at the conduction edge."], "nuclei": [{"nucleus": "²H of atom 174", "is": "a hydroxyl's H", "neighbours_(and_how_many_O_each_metal_has)": "nearest O at 1.003 and 1.65 Å; its O has Ga at 1.90 Å (4 O), Ga at 1.98 Å (3 O)", "C_Q_MHz": {"r²SCAN": 0.192, "LAK": 0.19, "HSE06": 0.193}, "η": {"r²SCAN": 0.07, "LAK": 0.07, "HSE06": 0.07}}, {"nucleus": "¹⁷O of atom 99", "is": "a hydroxyl's O", "neighbours_(and_how_many_O_each_metal_has)": "Ga at 1.90 Å (4 O), Ga at 1.98 Å (3 O); H at 1.003 Å", "from_the_defect_Å": 1.0, "in_the_perfect_film": "Ga at 1.84 Å (4 O), Ga at 1.88 Å (4 O), In at 2.16 Å (5 O)", "moved_from_there_Å": 0.74, "in_the_perfect_film_in_r²SCAN": {"C_Q_MHz": 4.74, "η": 0.35}, "C_Q_MHz": {"r²SCAN": 5.46, "LAK": -5.25, "HSE06": 5.58}, "η": {"r²SCAN": 0.91, "LAK": 0.99, "HSE06": 0.91}}, {"nucleus": "⁷¹Ga of atom 40", "is": "a metal with a share of the trapped electrons", "neighbours": "O at 1.88, 1.98 and 2.01 Å; nearest metal In at 2.75 Å", "from_the_defect_Å": 2.5, "in_the_perfect_film": "O at 1.84, 1.85, 1.92 and 2.00 Å; nearest metal In at 2.98 Å", "moved_from_there_Å": 1.24, "s_electrons_gained_in_r²SCAN": 0.17, "in_the_perfect_film_in_r²SCAN": {"C_Q_MHz": -18.1, "η": 0.96}, "C_Q_MHz": {"r²SCAN": 17.3, "LAK": 18.6, "HSE06": 18.2}, "η": {"r²SCAN": 0.68, "LAK": 0.75, "HSE06": 0.7}}, {"nucleus": "¹¹⁵In of atom 2", "is": "a metal with a share of the trapped electrons", "neighbours": "O at 2.12, 2.14, 2.17 and 2.22 Å; nearest metal Ga at 2.75 Å", "from_the_defect_Å": 3.86, "in_the_perfect_film": "O at 2.08, 2.10, 2.13, 2.16 and 2.20 Å; nearest metal Ga at 3.06 Å", "moved_from_there_Å": 0.28, "s_electrons_gained_in_r²SCAN": 0.09, "in_the_perfect_film_in_r²SCAN": {"C_Q_MHz": 155, "η": 0.71}, "C_Q_MHz": {"r²SCAN": 213, "LAK": 219, "HSE06": 230}, "η": {"r²SCAN": 0.89, "LAK": 0.95, "HSE06": 0.94}}], "other_atoms_within_4_Å": {"columns": "the atom (and its neighbours), its distance from the defect in Å, C_Q in MHz in the perfect film in r²SCAN, the same here in r²SCAN, LAK and HSE06, and η here in r²SCAN", "rows": ["O 157 (In3, was In3Ga) 1.65 -3.81 2.70 2.48 2.91 0.54", "O 104 (InGa2) 2.57 5.24 5.18 4.85 5.38 0.94", "Ga 54 (4 O) 2.65 19.0 16.3 16.5 16.8 0.57", "In 16 (5 O) 2.76 -152 -96 -93 -101 0.92", "In 8 (6 O) 2.95 -163 -214 -214 -224 0.93", "O 143 (In2Ga) 3.10 -4.28 4.43 4.18 4.64 0.85", "O 172 (Ga3) 3.21 5.88 5.97 5.60 6.10 0.51", "Ga 33 (4 O) 3.21 -17.1 -16.9 -16.9 -17.7 0.99", "O 161 (InGa2) 3.31 5.74 5.91 5.48 6.15 0.83", "Ga 25 (4 O) 3.34 9.8 11.9 11.9 12.3 0.75", "O 169 (InGa2) 3.34 4.37 4.20 3.89 4.37 0.51", "In 23 (6 O) 3.37 -273 -229 -227 -242 0.21", "O 170 (InGaZn) 3.39 4.04 3.47 3.13 3.69 0.16", "O 86 (InGa2) 3.41 4.65 4.44 4.13 4.65 0.66", "Ga 49 (4 O) 3.48 14.6 -13.0 -13.0 -13.4 0.76", "O 109 (In2Ga) 3.54 4.12 5.42 5.02 5.68 0.24", "O 100 (InGa2) 3.56 5.00 5.22 4.79 5.42 0.40", "O 121 (InGa2) 3.66 5.73 5.18 4.97 5.24 0.77", "O 137 (In2Ga) 3.78 5.31 5.36 5.02 5.59 0.24", "O 156 (In2GaZn) 3.88 -2.92 -3.12 -2.90 -3.36 0.66"]}, "run_times": ["r²SCAN ground state, with core levels and field gradients, in VASP, 2 runs (174 to 175 atoms): 530 to 1,033 s each on 16 vCPUs (AMD EPYC, Intel Xeon).", "LAK ground state, with core levels and field gradients, in VASP (175 atoms): 1,108 s on 16 vCPUs (AMD EPYC).", "HSE06 ground state, with core levels and field gradients, in VASP (175 atoms): 3,434 s on 16 vCPUs (AMD EPYC)."]}